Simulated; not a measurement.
{"formula": "ZnGeO3", "space_group": "R-3", "property": "point defect", "of": {"defect": "F on O's site"}, "method": {"name": "r²SCAN supercell at one k-point, searched from several starting structures in PBEsol, corrected for its size, and set against HSE06's band edges", "program": "VASP 6.6.1, with our DFT code for the band edges and the permittivity, and pydefect 0.10.1 for the correction", "known_error": "Twenty donors' levels were 0.15 eV from measured ones on average, but the seven deeper than 0.1 eV were 0.4 off and the worst 1.4; formation energies were 0.5 eV off for Schottky and Frenkel pairs, nearly all in halides, and a like calculation of neutral oxygen vacancies was 0.8 eV off."}, "notes": ["Charges from +1 to −1 were calculated, in a supercell of 80 atoms whose images lie 9.9 Å apart. There, at one mean-value k-point, away from Γ, VASP relaxed nine defect structures with PBEsol, and then, with r²SCAN, the best at each charge that the defect held. A relaxation stops, often at its first step in the second functional, once it is predicted to gain under 4 meV more in the first or 8 meV in the second, and that gain is counted. One that runs out of steps may have up to 50 meV left. The size correction (after Kumagai and Oba) uses a static permittivity of 11.9 to 18.6 by axis.", "The remaining notes are on the crystal's structure and ground state.", "The gap in r²SCAN is typically 20 to 30% too narrow, by our tests."], "caution": "Some of these results are doubtful; see the notes after them.", "values": {"host_band_gap_eV": 4.42, "stable_charges": [1, 0], "transition_levels": [{"charges": "+1/0", "above_valence_band_eV": 4.4, "below_conduction_band_eV": 0.02, "kind": "shallow donor"}], "formation_energy_with_fermi_level_at_valence_band_top_eV": {"+1": -2.7, "0": 1.7}, "formation_energy_with_fermi_level_in_mid_gap_eV": -0.49, "growth_for_these_energies": {"favours_the_defect": "most", "chemical_potentials_from_elements_at_0_K_eV": {"F": -3.54, "O": -2.73}, "in_equilibrium_with": ["the phases into which the crystal would decompose, in its place", "elemental Ge", "solid GeO₂ from the Materials Project", "solid ZnF₂ from the Materials Project"]}}, "structure": {"cell": {"a": 4.966, "c": 13.852}, "sites": [["Zn", "6c", 0, 0, 0.1326], ["Ge", "6c", 0, 0, 0.3437], ["O", "18f", 0.015, 0.3765, 0.9237]], "relaxed_in": "r²SCAN", "starting_structure": "a calculated one from the Materials Project"}, "ground_state": {"method": "r²SCAN", "program": "our DFT code", "energy_above_hull_meV_per_atom": 16, "magnetic_order": "none"}, "notes_on_the_results": {"notes": ["Aligned by the mean electrostatic potential, HSE06's valence-band top lies 0.91 eV below r²SCAN's, and its conduction-band bottom 0.33 eV above r²SCAN's, whose gap is 3.18 eV with the supercell's settings. Unless it is said below, a deep level stays put while those edges move, so its depth changes by that edge's shift.", "The level (+1/0) is shallow: no deeper state of its electron was found by a search that began in PBEsol, and a hydrogen-like model with a calculated band mass of 0.26 free-electron masses binds it by roughly 0.019 eV.", "At a charge of +1, it has 2 Ge at 1.99 to 2.18 Å and 2 Zn at 2.12 to 2.43 Å, where O had 2 Ge at 1.87 to 1.93 Å and 2 Zn at 1.99 to 2.30 Å.", "These energies put the crystal 16 meV per atom above its competing phases of other formulas, which is within the functional's error, so it is taken as level with them, which narrows the chemical potentials' range or fixes them.", "At a charge of −1 the extra electrons spread widely from each of the search's usual starting structures that settled in PBEsol, whose conduction band lies too low. So four distorted starting structures were relaxed again at a k-point where that band lies 0.86 eV higher. The lowest structure that kept those electrons localised was relaxed in r²SCAN at the usual k-point, and kept them there too.", "With the Fermi level at the valence-band top, the formation energy is 7.23 eV at a charge of −1. By these runs that charge is never stable, and in a larger cell the defect may not keep it.", "F₂ and O₂ are taken as no richer than at 1000 K and 1 bar, and all else is at 0 K. With the Fermi level less than 2.70 eV above the valence-band top its energy is below zero, so it would form until it had pushed the Fermi level back.", "Only the nearest neighbours are listed, so longer bonds may be left out. HSE06 often makes so wide a gap too narrow, by a few tenths of an eV or, in the widest, by over 2 eV, so levels may lie further from one edge or both than is given, and one just inside the true gap may be missed. The edges' error also passes into the formation energies of charged states, and of those with a shallow or localised carrier.", "The remaining notes are on the crystal's structure and ground state.", "Learned potentials relaxed some other structures of this formula and put them higher, and DFT didn't calculate them, so one may still be lower."]}, "run_times": {"this_property": ["Our DFT code, r²SCAN single point (10 atoms, 98 k-points): 5 s on 4 vCPUs (Intel Xeon 6975P-C).", "Our DFT code, HSE06 single point with band energies (10 atoms, 4×4×4 k-mesh, bands at 1 k-point): 23 s on 16 vCPUs (AMD EPYC).", "Our DFT code, r²SCAN single point with band energies (10 atoms, 6×6×6 k-mesh, bands at 4 k-points): 7 s on 4 vCPUs (Intel Xeon Platinum 8175M).", "Our DFT code, r²SCAN DFPT Γ-point phonons, permittivity and Born charges with their ground state (10 atoms, 98 k-points, further k-points of its own for the field's response): 24 s on 4 vCPUs (AMD EPYC).", "pydefect, finite-size charge corrections, 13 runs: 2 to 4 s each on 4 vCPUs (AMD EPYC), summing to 38 s.", "Its runs, timed or not, include those on the perfect crystal, and any on an element, but not those behind its hull of competing phases."]}}